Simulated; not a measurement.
{"formula": "CaSb2F8", "space_group": "C2/m", "property": "Bader charges", "method": {"name": "r²SCAN+rVV10, with Bader's analysis of the density", "program": "our DFT code", "known_error": "In our tests on over 100 crystals, our DFT code's and VASP's mean charges of an element differed by 0.01 e in the median, and by about 0.3 e at most, in perchlorates, where our DFT code's match a calculation with all the electrons."}, "notes": ["A Bader charge is not an oxidation state: in a salt it's usually smaller, and in an alloy it also counts how the atoms share the space.", "Our own script averages the atoms' charges, and gives any maximum of the density on a bond between two like atoms of a non-metal or metalloid to those atoms.", "The values leave out spin–orbit coupling.", "The remaining notes are on the crystal's structure and ground state.", "The gap of a halide in r²SCAN+rVV10 is typically 25 to 35% too narrow, by our tests."], "structure": {"cell": {"a": 9.615, "b": 7.192, "c": 5.158, "beta": 106.9}, "sites": [["Ca", "2a", 0, 0, 0], ["Sb", "4i", 0.3389, 0, 0.6805], ["F", "4i", 0.1377, 0, 0.7041], ["F", "4i", 0.3891, 0, 0.0806], ["F", "8j", 0.1554, 0.2121, 0.2395]], "relaxed_in": "r²SCAN+rVV10", "starting_structure": "a calculated one from the Alexandria database"}, "values": {"mean_charges_e": {"Ca": 1.71, "Sb": 2.25, "F": -0.78}, "mean_basin_volumes_Å3": {"Ca": 11.9, "Sb": 18.0, "F": 15.2}}, "ground_state": {"method": "r²SCAN+rVV10", "program": "our DFT code", "energy_above_hull_meV_per_atom": 23, "magnetic_order": "none"}, "run_times": {"this_property": ["Our DFT code, r²SCAN+rVV10 single point with Bader charges (11 atoms, 224 k-points): 8 s on 16 vCPUs (AMD EPYC)."]}}